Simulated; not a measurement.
{"formula": "Rb2UOCl5", "space_group": "I4mm", "property": "orbital make-up of the electronic states", "method": {"name": "r²SCAN+U (U = 1 eV on uranium), with Löwdin's projections of the states", "program": "dft", "known_error": "We haven't tested it with a U on an f shell, and without a U another choice of orbitals often changes a share by 10 to 60% of itself, and typically moves a centre by 0.1 eV, or by 0.3 for an early metal's d and 0.7 for a metal's p."}, "notes": ["The DFT code projects the states on free atoms' orbitals, made orthogonal by Löwdin's method, and our own script averages over energy, so counts and shares are approximate.", "A shell's centre is the mean energy of the middle 80% of its filled states, over all its element's atoms, and its marks are the means around their 10% and 90% points. Its count includes its share of the bonds, so a formally empty shell has one too.", "What a shell has below the lowest energy that is counted, as in the 2s bands of N, O and F, is left out, so its count can be short.", "Energies are from the valence-band top, and states are counted down to −12 eV, or −17 for Rb 4p. A shell may have gaps between its marks, so its centre is a mean and needn't be a level. Weight in a distant band can pull a mark far out, and the centre too.", "The U lowers the filled states of the shell that it acts on and raises the empty ones, so these figures depend on its size.", "In reality the 5f states of U are much changed by spin–orbit coupling and by correlation, which are left out, so their figures are only a rough guide.", "The shares of the highest filled and the lowest empty state are means over any states that are degenerate with them. Those within 0.3 eV can differ, since a flatter band nearby can outweigh that state.", "The rest of the states lies in shells that aren't named, such as most elements' outer s, or in no orbital, as between the atoms. Most metals' empty p shells aren't projected on, so their neighbours' counts and shares take in part of that weight.", "The d shell of U is wide enough to take in part of the neighbours' states, so its weight in the filled states can be too high.", "These states are calculated without spin–orbit coupling, which would split Rb 4p.", "The remaining notes are on the crystal's structure and ground state.", "The ground state's moments on uranium are the spins alone, without the orbital moments that spin–orbit coupling brings. The real moments on uranium, and their order, may be quite different, or they may vanish.", "In our tests on UO₂, CeO₂ and CeF₃, the gap in r²SCAN+U was about 1 to 3 eV too narrow (against the measured gaps in Chen and Kaltsoyannis, J. Phys. Chem. C 126, 11426, 2022; Lukens et al., Chemical Science, 2023; and Itoh et al., Journal of Luminescence, 2009).", "With spin–orbit coupling a gap in r²SCAN+U is usually too narrow, so it needn't be nearer the real one than the gap without.", "r²SCAN+U can choose the wrong magnetic order, or give one to a crystal that really has none."], "caution": "The crystal's structure or ground state is in some doubt; see the notes after the results.", "values": {"filled_shells": {"Rb 4p": {"electrons_per_atom": 6.0, "centre_eV": -9.77, "lower_mark_eV": -9.8, "upper_mark_eV": -9.7}, "U 6d": {"electrons_per_atom": 1.8, "centre_eV": -3.16, "lower_mark_eV": -3.5, "upper_mark_eV": -2.5}, "U 5f": {"electrons_per_atom": 2.7, "centre_eV": -1.25, "lower_mark_eV": -2.7, "upper_mark_eV": 0.0}, "O 2p": {"electrons_per_atom": 4.3, "centre_eV": -2.67, "lower_mark_eV": -3.5, "upper_mark_eV": -1.3}, "Cl 3p": {"electrons_per_atom": 5.4, "centre_eV": -2.17, "lower_mark_eV": -3.3, "upper_mark_eV": -1.4}}, "shares_within_0.3_eV_of_the_valence_band_top_percent": {"U 5f": 99}, "shares_within_0.3_eV_of_the_conduction_band_bottom_percent": {"U 5f": 86, "Cl 3p": 11, "U 6d": 1, "the rest": 2}, "shares_of_the_highest_filled_state_percent": {"U 5f": 99}, "shares_of_the_lowest_empty_state_percent": {"U 5f": 88, "Cl 3p": 9, "U 6d": 1, "the rest": 2}, "other_spins_edge_below_the_valence_band_top_eV": 1.06, "other_spins_edge_above_the_conduction_band_bottom_eV": 0.53, "top_and_bottom_have_opposite_spins": false}, "structure": {"cell": {"a": 7.468, "c": 9.77}, "sites": [["Rb", "4b", 0, 0.5, 0], ["U", "2a", 0, 0, 0.2391], ["O", "2a", 0, 0, 0.0538], ["Cl", "2a", 0, 0, 0.5018], ["Cl", "8c", 0.2503, 0.2503, 0.2515]], "relaxed_in": "r²SCAN+U (U = 1 eV on uranium)", "starting_structure": "a calculated one from the Alexandria database"}, "ground_state": {"method": "r²SCAN+U", "program": "dft", "energy_above_hull_meV_per_atom": 34, "magnetic_order": "ferromagnetic", "kind_of_order_is_decided_in_this_method": false}, "notes_on_the_results": {"notes": ["The highest energy at which Rb 4p holds most of the states is −9.70 eV, and the next band begins 5.80 eV above that.", "The remaining notes are on the crystal's structure and ground state.", "The magnetic order is undecided, since the lowest states are too close to rank with confidence. The spins lie 7.2 Å or more apart and hardly couple, so they would be paramagnetic at all but the lowest temperatures.", "The gap depends on the order: in r²SCAN+U and on the same k-points, another state, with opposed spins and no net moment, has a gap that is 0.06 eV wider.", "The electrons with a U may settle in several states, and this is the lowest that a search found in this cell."]}, "run_times": {"this_property": ["r²SCAN+U single point with density of states (9 atoms, 5×5×5 k-mesh, 11×11×11 k-mesh for the density of states, spin-polarised): 68 s on 16 vCPUs (Intel Xeon)."]}}